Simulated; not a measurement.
{"property": "binding of a point defect to a dislocation", "host": "SiC", "host_structure": "zinc-blende", "dislocation": "90° Shockley partial", "burgers_vector": "1/6⟨112⟩, 1.78 Å long", "line": "⟨110⟩", "glide_plane": "{111}", "core": "Si core", "form": "glide set, with the double-period reconstruction", "defect": "Nb in place of Si", "series": ["Substitutes for Si, and its vacancy, at the 90° Shockley partial (Si core; double period) in 3C-SiC, by defect", "Nb in place of Si at the dislocations of 3C-SiC, by dislocation"], "definition": "The defect's energy in the perfect crystal less that at its best place found at the core, each over the same cell without it, so that a positive value means attraction. The defect is defined by the atoms added and removed, and may take any shape. The main value has the Fermi level at the middle of each method's own gap, and on each side the charge that HSE06 makes stable there, among those found. The cores' own bands keep their filling.", "cell": "A periodic cell of 576 atoms, 12.3 Å long along the line, has two straight dislocations of opposite sign, joined by a ribbon of intrinsic stacking fault. Each lies 15 Å from the nearest other, and the cell was strained to cancel its mean stress, except along the line. The two cores are chemically unlike. One dislocation takes the defect.", "method": "Plane-wave PAW DFT in our DFT code, at 0 K, with no vibrations or spin–orbit coupling. Every run has a cutoff of 330 eV (the middle of its fade, and below the program's default for many elements) and Gaussian smearing of 0.01 eV. r²SCAN relaxed the structures, at its own lattice. The values in HSE06 and a dielectric-dependent r²SCAN hybrid (15.3% exact exchange, which is 1/ε∞ in r²SCAN) are single points on those. Each supercell's energy follows our DFT code's search for lower electronic states, magnetic ones included. The reference is a perfect supercell of 576 atoms with the same length along the line. Forces are under 0.02 eV/Å, at the k-point (¼, ¼, ¼). Charged cells have Kumagai and Oba's correction, with r²SCAN's static permittivity (a mean of 9.8), and the two cells are aligned by the potential at the atoms farthest from the cores. A charge counts only where our own test finds its carriers bound to the defect, and not spread through the cell or along a core. A carrier that only a hybrid's own relaxation would trap is missed.", "search": "At the core the learned potential PET-MAD made 64 relaxations, from unlike sites and from random leaps. At each charge of the main search another learned potential relaxed 44 starts. DFT relaxed 15 structures: the lowest of those and some sites picked for their strain or bonding, and at other charges its own lowest and some with a bond opened. The perfect crystal was searched likewise, with 3 in DFT.", "known_errors": "This kind of calculation missed its small check against measurements. In Si, r²SCAN binds neutral O 44% and neutral B 90% more strongly than measured, and neutral Au 53% more weakly, though measurements average over sites. A weaker check of sites, mostly against images of nitride alloys, passed with 9 of 10: in eight cases in GaN, AlN and diamond (four from one experiment) r²SCAN puts the solute on the observed side of the core, as its size alone would, and in GaN it picks the dislocation that gathers more Al, but not the one that gathers more Mg. Binding energies in other hosts, and the charge levels, are unchecked. In 15 repeats, a cell with 1.8 times the atoms changed r²SCAN's binding by 0.025 eV (3%) on average, and by up to 0.08 eV (20%) for a charged dopant in GaAs. In 5, a longer line changed it by 0.016 eV (1%) on average. In 29 random cases, two searches from different seeds, one twice as wide and neither with exchanges of atoms, gave main values within 0.05 eV in 25. For a vacancy and an interstitial in SiC they differed by 0.6 and 0.7 eV (19 and 66%). In 6 cases the energy at some charge differed by over 0.1 eV, so the other charges and the levels are less sure. On 67 bindings in 14 semiconductors, r²SCAN in VASP differed by 0.024 eV (2%) on average, and at most by 0.18 eV (43%), for Cu in InP. That leaves out five in which VASP ended in another spin state, and those in which it gave no value. In 58 tests of r²SCAN, PBEsol and RPBE on small cells, these settings gave forces within 0.5% of those at 600 eV with the default cores.", "charge": {"at_the_core": 1, "in_the_perfect_crystal": 1}, "binding_energy_eV": {"r²SCAN": 0.96, "HSE06": 0.91, "dielectric-dependent r²SCAN hybrid": 0.96}, "agreement": "All find attraction. They span 0.05 eV, or 5% of their mean size.", "by_charge": {"+2": {"r²SCAN at the core": "4 C at 2.03–2.09 Å, 1.0 μB, but not stable while the clean core is neutral, so the core itself may hold these carriers", "r²SCAN in the perfect crystal": "not calculated"}, "+1": {"r²SCAN at the core": "4 C at 2.03–2.10 Å, 0.0 μB", "r²SCAN in the perfect crystal": "4 C at 2.02 Å, 0.0 μB", "binding_eV": {"r²SCAN": 0.96, "HSE06": 0.91}}, "0": {"r²SCAN at the core": "4 C at 2.08–2.12 Å, 1.0 μB", "r²SCAN in the perfect crystal": "leaves electrons in a band"}, "−1": {"r²SCAN at the core": "3 C + 1 Si at 2.07–2.44 Å, 0.0 μB, but not stable while the clean core is neutral, so the core itself may hold these carriers", "r²SCAN in the perfect crystal": "leaves electrons in a band"}}, "charge_levels": {"about": "Transitions between the charges that count, in eV above the perfect crystal's valence edge, so with no shallow, hydrogen-like ones. HSE06 has only the charges that r²SCAN makes stable in or near its gap, at the core or in the crystal. The core's are given only within the window in which the clean core stays neutral, as judged by the clean array's bands and by opening a bond to trap two carriers.", "r²SCAN": {"crystal's_gap": 1.72, "in_the_perfect_crystal": "none found", "window": [0.52, 1.72], "at_the_core": {"+1/0": 1.37}, "binding_eV_with_the_Fermi_level_at_the_window's_ends": [0.96, 1.31]}, "HSE06": {"crystal's_gap": 2.23, "in_the_perfect_crystal": "none found", "window": [0.64, 2.23], "at_the_core": {"+1/0": 1.68}, "binding_eV_with_the_Fermi_level_at_the_window's_ends": [0.91, 1.46]}}, "structures_in_r²SCAN": {"about": "Of the main states. Atoms are given in Å from the guest, with z along the line, and at the core y normal to {111}. The crystal's nearest neighbours are 1.89 Å apart. A Löwdin charge depends on its basis, and suits only a comparison of the two places.", "clean_core": {"period_ang": 6.16, "in_6.16_ang_of_line": {"rings_of_3_4_5_or_7_atoms": {"5": 4, "7": 8}, "atoms_without_their_four_usual_neighbours": {"Si bonded to 3 C and 1 Si": 4}}, "shortest_and_longest_bonds_ang": {"Si–C": [1.84, 2.04], "Si–Si": [2.34, 2.34]}, "least_and_greatest_bond_angle_deg": [94, 134]}, "at_the_core": {"ang_from_the_core's_middle": 1.9, "side": "away from the extra half-plane (stretched)", "clean_site's_Voronoi_volume_percent_over_the_crystal's": 9.2, "clean_site's_neighbours": {"C": 4}, "electron's_potential_energy_at_the_clean_site_over_the_far_atoms'_eV": -0.41, "nearest_atoms": "4 C at 2.03–2.10 Å", "ang_off_its_site": 0.03, "host_atoms_that_moved_over_0.3_bonds": 0, "Lowdin_charge_e": 1.22, "moment_added_to_the_cell_muB": 0.0, "charge_correction_eV": 0.11, "atoms": ["Nb 0.00 0.00 0.00", "C -0.59 1.93 -0.14", "C -1.93 -0.71 0.07", "C 1.16 -0.66 -1.57", "C 1.17 -0.67 1.60", "Si 0.47 2.63 1.25", "Si 0.27 0.01 -3.11", "Si 0.28 0.01 3.11", "Si -1.74 -2.61 0.07", "Si 1.05 -2.59 -1.49", "Si -2.81 -0.02 -1.49", "Si 1.06 -2.59 1.59", "Si -2.77 -0.02 1.65", "Si -0.25 2.65 -1.89", "Si 3.03 -0.05 -1.47"]}, "in_the_perfect_crystal": {"nearest_atoms": "4 C at 2.02 Å", "ang_off_its_site": 0.0, "host_atoms_that_moved_over_0.3_bonds": 0, "Lowdin_charge_e": 1.21, "moment_added_to_the_cell_muB": 0.0, "charge_correction_eV": 0.11, "atoms": ["Nb 0.00 0.00 0.00", "C 0.96 -0.68 1.65", "C 0.96 -0.68 -1.65", "C 0.00 2.02 0.00", "C -1.91 -0.68 0.00", "Si -0.01 0.01 -3.13", "Si -0.01 0.01 3.13", "Si -0.91 2.55 -1.57", "Si -2.71 0.01 -1.57", "Si -0.91 2.55 1.57", "Si -2.71 0.01 1.57", "Si 1.82 2.55 0.00", "Si -1.80 -2.56 0.00", "Si 2.72 0.00 -1.56", "Si 2.72 0.00 1.56", "Si 0.90 -2.57 -1.56", "Si 0.90 -2.57 1.56"]}}, "run_times": ["r²SCAN relaxation of the host alone in the dipole's cell, with a search for lower electronic states, in our DFT code (576 atoms): 19 s on one H100.", "a search of a defect's sites and shapes, with the learned potential PET-MAD, 2 runs (576 atoms): 253 to 328 s each on 16 vCPUs (AMD EPYC, Intel Xeon).", "r²SCAN relaxation of the defect in the dipole's cell, with a search for lower electronic states, in our DFT code, 15 runs (576 atoms): 24 to 89 s each on one H100.", "relaxations with a learned potential, and not DFT, 7 runs (576 atoms): 4 to 11 s each on one shared H100.", "HSE06 single point of the defect in the dipole's cell, with a search for lower electronic states, in our DFT code, 3 runs (576 atoms): 39 to 62 s each on one H100.", "HSE06 single point of the host alone in the dipole's cell, with a search for lower electronic states, in our DFT code (576 atoms): 29 s on one H100.", "r²SCAN relaxation of carriers that the clean core traps, in the dipole's cell, with a search for lower electronic states, in our DFT code, 2 runs (576 atoms): 20 to 21 s each on one H100.", "HSE06 single point of carriers that the clean core traps, in the dipole's cell, with a search for lower electronic states, in our DFT code (576 atoms): 29 s on one H100.", "dielectric-dependent r²SCAN hybrid single point of the defect in the dipole's cell, with a search for lower electronic states, in our DFT code (576 atoms): 48 s on one H100.", "dielectric-dependent r²SCAN hybrid single point of the host alone in the dipole's cell, with a search for lower electronic states, in our DFT code (576 atoms): 43 s on one H100.", "r²SCAN relaxation of the host alone in the perfect supercell, with a search for lower electronic states, in our DFT code (576 atoms): 245 s on 16 vCPUs (AMD EPYC).", "r²SCAN relaxation of the defect in the perfect supercell, with a search for lower electronic states, in our DFT code, 3 runs (576 atoms): 23 to 43 s each on one H100.", "HSE06 single point of the defect in the perfect supercell, with a search for lower electronic states, in our DFT code (576 atoms): 33 s on one H100.", "HSE06 single point of the host alone in the perfect supercell, with a search for lower electronic states, in our DFT code (576 atoms): 29 s on one H200.", "dielectric-dependent r²SCAN hybrid single point of the defect in the perfect supercell, with a search for lower electronic states, in our DFT code (576 atoms): 42 s on one H100.", "dielectric-dependent r²SCAN hybrid single point of the host alone in the perfect supercell, with a search for lower electronic states, in our DFT code (576 atoms): 36 s on one H200."]}